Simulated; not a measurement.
{"formula": "La3GaO6", "space_group": "Cmc2_1", "property": "point defect", "of": {"defect": "Mg on Ga's site"}, "method": {"name": "r²SCAN supercell at one k-point, searched from several starting structures in PBEsol, relaxed in VASP, given its energies by single points in our DFT code, corrected for its size, and set against HSE06's band edges", "program": "VASP 6.6.1 for the supercells' structures, with our DFT code for their energies, our DFT code for the band edges and the permittivity, and pydefect 0.10.1 for the correction", "known_error": "Twenty-four acceptors' levels were 0.26 eV from measured ones on average, and mostly too deep; formation energies were 0.5 eV off for Schottky and Frenkel pairs, nearly all in halides, and a like calculation of neutral oxygen vacancies was 0.8 eV off. All those tests but the oxygen vacancies' had VASP's energies for the supercells, and not our DFT code's. The cells weren't relaxed again in our DFT code, which would usually change the energies only slightly. A capture's relaxation and emission peak are more sensitive to that."}, "notes": ["Charges from +1 to −1 were calculated, in a supercell of 60 atoms whose images lie 9.5 Å apart. There, at one mean-value k-point, away from Γ, VASP relaxed ten defect structures with PBEsol, and then, with r²SCAN, the best at each charge that the defect held. A relaxation stops, often at its first step in the second functional, once it is predicted to gain under 4 meV more in the first or 8 meV in the second, and that gain is counted. One that runs out of steps may have up to 50 meV left. The size correction (after Kumagai and Oba) uses a static permittivity of 16.4 to 18.5 by axis.", "The remaining notes are on the crystal's structure and ground state.", "The gap in r²SCAN is typically 20 to 30% too narrow, by our tests."], "caution": "Some of these results are doubtful; see the notes after them.", "structure": {"cell": {"a": 9.404, "b": 11.829, "c": 5.684}, "sites": [["La", "4a", 0, 0.1053, 0], ["La", "8b", 0.1937, 0.3929, 0.0375], ["Ga", "4a", 0, 0.3085, 0.5752], ["O", "4a", 0, 0.286, 0.2537], ["O", "4a", 0, 0.4547, 0.6992], ["O", "8b", 0.1516, 0.2402, 0.7365], ["O", "8b", 0.159, 0.0114, 0.2719]], "relaxed_in": "r²SCAN", "starting_structure": "a calculated one from the Materials Project"}, "values": {"host_band_gap_eV": 5.48, "stable_charges": null, "transition_levels": [{"charges": "0/-1", "above_valence_band_eV": 0.99, "below_conduction_band_eV": 4.49}], "formation_energy_with_fermi_level_at_valence_band_top_eV": {"+1": null, "0": 1.74, "-1": 2.73}, "formation_energy_with_fermi_level_in_mid_gap_eV": -0.01, "growth_for_these_energies": {"favours_the_defect": "most", "chemical_potentials_from_elements_at_0_K_eV": {"Mg": -4.85, "Ga": -4.15}, "in_equilibrium_with": ["O₂ gas at 1000 K and 1 bar", "solid La₂O₃ from the Materials Project", "solid MgO from the Materials Project"]}, "unpaired_electrons": {"0": 1, "-1": 0}, "capture_of_a_carrier": {"charge_before": 0, "captures": "electron", "zero_phonon_line_eV": 4.49, "relaxation_energy_eV": null, "mean_phonon_energy_meV": null, "huang_rhys_factor": null, "classical_barrier_to_nonradiative_capture_eV": null, "emission_peak_if_radiative_eV": null, "emission_width_at_300_K_eV": null}}, "ground_state": {"method": "r²SCAN", "program": "our DFT code", "energy_above_hull_meV_per_atom": 0, "magnetic_order": "none"}, "notes_on_the_results": {"notes": ["Aligned by the mean electrostatic potential, HSE06's valence-band top lies 0.68 eV below r²SCAN's, and its conduction-band bottom 0.35 eV above r²SCAN's, whose gap is 4.45 eV with the supercell's settings. Unless it is said below, a deep level stays put while those edges move, so its depth changes by that edge's shift.", "The formation energies and levels are from single points in our DFT code with r²SCAN, at the same k-point, on the structures that VASP relaxed: the perfect cell's and the defect's at charges of +1, 0 and −1. The elements' energies are our DFT code's too, as the chemical potentials are. The structures, the spins, the orbitals that decide which states count and the relaxation that follows a capture are VASP's. So are r²SCAN's own gap and band edges above, and the energy by which the perfect crystal traps a carrier, which therefore compares only roughly with the energies here.", "It isn't known whether the defect can turn positive.", "At a charge of −1, it has 4 O at 1.97 Å, where Ga had 4 O at 1.85 to 1.88 Å. At a charge of 0, with one unpaired electron and 87% of the atoms' spin on two O, it has 4 O at 1.93 to 2.09 Å, where Ga had 4 O at 1.85 to 1.88 Å.", "At a charge of +1 it or the atoms near it can rearrange, but the best such structure that was found didn't come out stable: it has 4 O at 1.88 to 1.96 Å, where Ga had 4 O at 1.85 to 1.88 Å, and lies 0.4 Å off the site, and 2 O atoms have moved 0.8 to 1.0 Å off their sites, and two O have formed a bond of 1.53 Å.", "At a charge of 0 the defect can capture an electron from the conduction-band bottom, which frees 4.49 eV. The energy that the atoms then give to phonons is too sensitive to the small forces that were left on the initial structure, so it isn't given, and nor is what follows from it. Any error in HSE06's gap passes into these energies. The electron is taken from its band's edge, though by this method it first traps itself in this crystal, by 0.50 eV, which would lower the zero-phonon line by as much.", "Much of the conduction-band bottom lies on La, whose 4f levels r²SCAN misplaces, so the defect's levels are less sure than usual.", "O₂ is taken as no richer than at 1000 K and 1 bar, and all else is at 0 K. With the Fermi level less than 2.75 eV below the conduction-band bottom its energy is below zero, so it would form until it had pushed the Fermi level back.", "Only the nearest neighbours are listed, so longer bonds may be left out. HSE06 often makes so wide a gap too narrow, by a few tenths of an eV or, in the widest, by over 2 eV, so levels may lie further from one edge or both than is given, and one just inside the true gap may be missed. The edges' error also passes into the formation energies of charged states, and of those with a shallow or localised carrier.", "With two or more holes, this defect may have a lower structure than the search found, since two O atoms can then bond, and not every pair was tried. So the values that this is likeliest to change aren't given, and the others are for the structures that were found."]}, "run_times": {"this_property": ["Our DFT code, r²SCAN single point, 5 runs: from 17 s (20 atoms, 32 k-points) to 1.7 min (60 atoms, 1 k-point, spin-polarised) on 4 vCPUs, summing to 4.0 min.", "Our DFT code, HSE06 single point with band energies (20 atoms, 16 k-points, bands at 1 k-point): 1.8 min on 16 vCPUs (AMD EPYC).", "Our DFT code, r²SCAN single point with band energies (20 atoms, 54 k-points, bands at 4 k-points): 24 s on 4 vCPUs (AMD EPYC).", "Our DFT code, r²SCAN DFPT Γ-point phonons, permittivity and Born charges with their ground state (20 atoms, 32 k-points, further k-points of its own for the field's response): 55 s on 16 vCPUs (AMD EPYC).", "pydefect, finite-size charge corrections, 11 runs: 2 to 3 s each on 4 vCPUs, summing to 25 s.", "Its runs, timed or not, include those on the perfect crystal, and any on an element, but not those behind its hull of competing phases."]}}